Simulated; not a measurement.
{"molecule": "IrCp(PH3)", "what": "The cross section and rate for the ionisation of (cyclopentadienyl)(phosphine)iridium by electrons, with its polarisability, in the gas", "formula": "C5H8IrP", "ligands": {"Cp": "cyclopentadienyl", "PH3": "phosphine"}, "about": "Each species is calculated as one molecule in vacuum, in its lowest form found. Molecules are chosen to fill series, and some have never been made.", "series": ["The ions of MCp(PH3), in the gas", "The ions of IrCpL (L neutral), in the gas"], "method": {"structure": "The lowest form found of the neutral, a triplet, from starts that the learned potential OrbMol-v2 proposed. It was relaxed in ωB97X-D3(BJ), in PySCF.", "cross_section": "The binary-encounter-Bethe (BEB) model of Kim and Rudd (Phys. Rev. A 50, 3954), a formula with no fitted constant, on the binding and kinetic energies of Hartree–Fock orbitals from PySCF 2.15.1. Those are in def2-TZVP. The level with the largest share (92%) of the orbital that ωB97X-D3(BJ)'s ion lacks is moved to ωB97M-V's vertical ionisation energy, as is any that lies above that, and the others keep Hartree–Fock's energies, which are often too deep. The rates depend strongly on those levels, so they're rougher than the peak. It's the total over all the ions that a collision gives, but leaves out excitation followed by autoionisation. Orbitals of like energies are listed together. Atoms beyond Ne have that basis uncontracted, and SBKJC core potentials, after Huo and Kim (Chem. Phys. Lett. 319, 576). Ionisation from those cores is left out.", "on_G₀W₀'s_levels": "The same sum, on ωB97X-D3(BJ)'s orbitals in that basis, with their binding energies from PySCF's G₀W₀ (density-fitted, by analytic continuation), and with no level moved. Each estimates a band of the photoelectron spectrum, without spin–orbit coupling, though beyond about 20 eV a real band often breaks up into satellites. Levels that DFT puts deeper than 40 eV only keep DFT's energies, and are marked so. A level's make-up is Löwdin's, in the free atoms' orbitals. Each spin has levels of its own, which only roughly stand for the ion's multiplets.", "dipole_and_polarisability": "ωB97M-V without its VV10 term, in PySCF, with all electrons in x2c-TZVPPall and diffuse functions. The polarisability is the electronic part alone, from the dipole in small static fields."}, "checks_against_measurements": ["On 1 measured peak cross section of a transition metal's compound, BEB on Hartree–Fock's levels is off by 0.30 Å² (2.0%), but that is too few to judge. BEB on G₀W₀'s levels is off by 9.7%.", "The rates, and the cross sections away from the peak, aren't checked.", "On 23 measured first photoelectron bands of transition metals' compounds (mostly closed shells), G₀W₀ is off by a mean of 0.25 eV (2.6%) and at most 0.7 eV, which passes the limit of 5% that was set beforehand. Their deeper levels aren't checked.", "On 16 measured polarisabilities (of hydrides, halides, three metallocenes and OsO4), ωB97M-V is off by a mean of 0.31 Å³ (3.6%), which passes the limit of 6% that was set beforehand, as do its trends. It had no case like this one, so this counts as unchecked."], "vertical_ionisation_energy_eV": {"ωB97M-V": 6.38, "PBE0-D3(BJ)": 6.39, "r²SCAN-D4": 6.48, "B2GP-PLYP-D3(BJ)": 6.35, "CCSD(T)": 6.42}, "Hartree–Fock_orbitals_[binding_eV,kinetic_eV,electrons]": [[7.0, 30.4, 1, "moved to the ionisation energy"], [7.2, 35.8, 1], [8.5, 43.2, 1], [8.8, 48.9, 1], [9.7, 43.0, 2], [9.9, 44.3, 1], [10.1, 40.1, 1], [10.5, 53.2, 2], [11.1, 43.4, 1], [12.1, 47.4, 1], [12.7, 26.0, 1], [13.4, 33.0, 1], [14.4, 36.4, 4], [15.0, 18.7, 4], [15.0, 28.9, 1], [15.2, 32.8, 1], [15.3, 28.5, 2], [15.6, 30.9, 2], [19.4, 26.4, 2], [20.2, 35.7, 4], [24.0, 10.8, 2], [26.3, 41.1, 4], [32.0, 38.0, 2], [64.0, 60.3, 3], [66.7, 59.8, 3], [112.8, 45.6, 2], [305.8, 435.9, 10]], "BEB_cross_section_Å²": {"8 eV": 0.444, "10 eV": 1.34, "12 eV": 2.81, "15 eV": 5.15, "20 eV": 9.85, "30 eV": 16.4, "50 eV": 21.4, "70 eV": 22.2, "100 eV": 21.4, "200 eV": 16.7, "500 eV": 9.75, "1000 eV": 5.89}, "its_peak": {"eV": 70, "Å²": 22.2}, "BEB_rate_coefficient_for_Maxwellian_electrons_m³_per_s": {"kT = 2 eV": {"value": 1.7e-15, "with_the_methods'_highest_and_lowest_ionisation_energies": [1.7e-15, 1.7e-15]}, "kT = 3 eV": {"value": 8.8e-15, "with_the_methods'_highest_and_lowest_ionisation_energies": [8.7e-15, 8.9e-15]}, "kT = 5 eV": {"value": 4.2e-14, "with_the_methods'_highest_and_lowest_ionisation_energies": [4.1e-14, 4.2e-14]}, "kT = 10 eV": {"value": 1.8e-13, "with_the_methods'_highest_and_lowest_ionisation_energies": [1.8e-13, 1.8e-13]}}, "on_G₀W₀'s_levels": {"G₀W₀_levels_[binding_eV,kinetic_eV,electrons,make-up]": [[6.5, 35.2, 1, "40% C 2p, 28% Ir 5d"], [6.5, 41.1, 1, "52% C 2p, 36% Ir 5d"], [7.2, 50.4, 1, "82% Ir 5d"], [7.4, 49.7, 1, "81% Ir 5d"], [8.0, 50.2, 2, "81% Ir 5d"], [8.2, 53.3, 1, "90% Ir 5d"], [8.6, 50.9, 1, "83% Ir 5d"], [9.4, 33.6, 1, "70% C 2p"], [9.6, 37.5, 1, "68% C 2p, 28% Ir 5d"], [9.9, 35.8, 1, "51% C 2p, 26% Ir 5d"], [10.4, 42.8, 1, "51% C 2p, 43% Ir 5d"], [11.8, 28.3, 1, "40% P 3p, 26% C 2p"], [12.1, 32.0, 1, "33% P 3p, 29% C 2p"], [13.1, 37.0, 4, "77% C 2p"], [13.9, 20.4, 4, "44% H 1s, 38% P 3p"], [13.9, 30.9, 3, "57% C 2p, 26% H 1s"], [14.0, 26.6, 2, "63% C 2p"], [14.1, 30.3, 1, "45% C 2p, 29% H 1s"], [17.6, 26.7, 2, "53% C 2p, 29% H 1s"], [18.0, 36.6, 4, "48% C 2p, 26% C 2s"], [21.2, 10.9, 2, "57% P 3s, 35% H 1s"], [22.5, 42.0, 4, "55% C 2s, 29% C 2p"], [27.0, 38.5, 2, "62% C 2s, 25% C 2p"], [58.2, 60.6, 5, "99% Ir 5p", "DFT's"], [59.6, 60.2, 1, "98% Ir 5p", "DFT's"], [101.6, 46.7, 2, "97% Ir 5s", "DFT's"], [280.0, 435.5, 10, "99% C 1s", "DFT's"]], "BEB_cross_section_Å²": {"8 eV": 0.624, "10 eV": 2.31, "12 eV": 4.31, "15 eV": 7.65, "20 eV": 13.3, "30 eV": 20.7, "50 eV": 25.9, "70 eV": 26.5, "100 eV": 25.2, "200 eV": 19.5, "500 eV": 11.2, "1000 eV": 6.73}, "its_peak": {"eV": 66, "Å²": 26.5}, "BEB_rate_coefficient_for_Maxwellian_electrons_m³_per_s": {"kT = 2 eV": 2.6e-15, "kT = 3 eV": 1.3e-14, "kT = 5 eV": 5.8e-14, "kT = 10 eV": 2.3e-13}, "agreement": "Its first level, at 6.50 eV, is within 1% of ωB97M-V's vertical ionisation energy without its spin–orbit shift. Its peak is 19% above that on Hartree–Fock's levels, and its rate at kT = 3 eV is 47% above theirs."}, "in_ωB97M-V": {"dipole_moment_D": 1.4, "mean_polarisability_Å³": 18.3}, "atoms_in_ωB97X-D3(BJ)_Å": "Ir 0.000 0.000 0.000; C 1.819 -1.048 0.802; C 2.255 -0.206 -0.266; C 1.966 1.150 0.092; C 1.352 1.147 1.381; C 1.253 -0.215 1.824; H 1.920 -2.132 0.841; H 2.735 -0.538 -1.186; H 2.188 2.032 -0.507; H 1.034 2.027 1.939; H 0.872 -0.550 2.787; P -1.033 0.294 -1.937; H -2.099 1.216 -2.064; H -0.260 0.753 -3.027; H -1.668 -0.783 -2.601", "run_times": ["ωB97X-D3(BJ) relaxations of a neutral species, with its vibrations, and its single points in four functionals and with spin–orbit coupling, and its ions at that structure, its Hartree–Fock orbitals and its dipole in small fields, in PySCF (15 atoms): 2,108 s on 8 vCPUs (AMD EPYC).", "ωB97X-D3(BJ) single points of a neutral and its cation, with the neutral's Hartree–Fock orbitals and G0W0 levels, in PySCF (15 atoms): 295 s on 8 vCPUs (Intel Xeon)."]}